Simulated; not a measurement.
{"formula": "Sr2CuGa", "space_group": "P2_1/m", "property": "Bader charges", "method": {"name": "r²SCAN, with Bader's analysis of the density", "program": "our DFT code", "known_error": "In our tests on over 100 crystals, our DFT code's and VASP's mean charges of an element differed by 0.01 e in the median, and by about 0.3 e at most, in perchlorates, where our DFT code's match a calculation with all the electrons."}, "notes": ["A Bader charge is not an oxidation state: in a salt it's usually smaller, and in an alloy it also counts how the atoms share the space.", "Our own script averages the atoms' charges, and gives any maximum of the density on a bond between two like atoms of a non-metal or metalloid to those atoms.", "Electrons between the atoms, as in an electride, count as an atom's unless the density has a maximum there."], "caution": "The crystal's structure or ground state is in some doubt; see the notes after the results.", "structure": {"cell": {"a": 5.871, "b": 4.558, "c": 9.031, "beta": 101.34}, "sites": [["Sr", "2e", 0.2206, 0.25, 0.4331], ["Sr", "2e", 0.7178, 0.25, 0.9207], ["Cu", "2e", 0.188, 0.25, 0.7715], ["Ga", "2e", 0.6854, 0.25, 0.269]], "relaxed_in": "r²SCAN", "starting_structure": "a guess, made by putting other elements into a known structure and scaling its cell"}, "values": {"mean_charges_e": {"Sr": 1.25, "Cu": -1.09, "Ga": -1.41}, "mean_basin_volumes_Å3": {"Sr": 23.9, "Cu": 31.8, "Ga": 38.8}}, "ground_state": {"method": "r²SCAN", "program": "our DFT code", "energy_above_hull_meV_per_atom": 37, "magnetic_order": "none"}, "notes_on_the_results": {"notes": ["The remaining notes are on the crystal's structure and ground state.", "Another structure of this formula, one from Alexandria in space group R3m, lies 19 meV per atom below the crystal."]}, "run_times": {"this_property": ["Our DFT code, r²SCAN single point with Bader charges (8 atoms, 392 k-points): 12 s on 16 vCPUs (AMD EPYC)."]}}